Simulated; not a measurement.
{"material": "amorphous SiO₂/largely crystalline HfO₂ with an oxide layer of 50% Ca and 50% Mg, at 10.9×10¹⁴ cations/cm²", "family": "thinner and thicker dipole layers between amorphous silica and largely crystalline hafnia", "design": {"dopant": "Ca", "codopant": "Mg", "share": 50, "cations": 12}, "added_cations_1e14_per_cm2": {"Ca": 5.44, "Mg": 5.44}, "method": "Learned potentials made this structure. NEP89 quenched the two films, and PET-MAD relaxed them, and then, with every mass set to 25 u, melted the middle of the stack at 5000 K, held it at 3200 K for 4.5 ps, cooled it to 1400 K in 9 ps and then to 100 K, and relaxed it. r²SCAN at 500 eV (PAW, Γ point, dipole correction) then relaxed it for up to 12 steps, towards 0.12 eV/Å. Atoms tagged 0 stayed where the potentials put them, and those tagged 2 moved as one body. The undoped stacks' and crystalline oxides' values were calculated beforehand in the DFT code, with the same PAW files. A threshold shift is the vacuum step of a blank, which is the same stack with a layer of HfO₂, less this stack's. The blank's layer has as many cations as this one. What HSE06 adds to the blank is taken from a blank with eight. No cell was tested for whether bonds still join the silica to the hafnia.", "check_against_measurements": "At this dose the method failed its check. With La, Al and Y, mean shifts from the blank were 0.37 V off, where predicting no shift gives 0.29, though the three came out in the measured order. From the stack with no layer, which wasn't the check's zero, they were 0.20 V off. The measured values were interpolated or scaled from other doses, and the other elements and quantities are unchecked at this one. No measured shift was compared for Ca. Measured with Mg alone, in other stacks: −0.2 V (Ritzenthaler et al., ICICDT 2015) and −0.5 V (Sato et al., VLSI Symposium 2008), both at unknown doses.", "limits": "There is no silicon channel, gate metal or fixed charge, and the layer was put at the interface by hand. The potentials have no explicit long-range electrostatics. PET-MAD's energies favour large dipoles more than r²SCAN's do, so it probably exaggerates differences between layers. The slab's free faces can set its gap. The melt's height is fixed by an assumed volume for each oxide, which the added thickness mostly repeats.", "note": "This is one small glass. Its step scatters from glass to glass by 0.6 to 1.2 V, depending on the layer, so only the mean of many is a prediction. A state's shares are as the DFT code divides it among the atoms, and another division would give other shares.", "zero_of_the_shifts": "The blank only adds HfO₂ to HfO₂, which should shift nothing, yet its vacuum step lies 0.41 ± 0.05 V from that of the stack with no layer, for an unknown cause. So the zero of these shifts is unsure by about that much, and those from the blank were mostly more negative than the measured ones.", "threshold_shift_of_all_cells_V": {"mean": -1.0, "standard_error": 0.08, "cells": 127, "mean_from_the_stack_with_no_layer": -0.579}, "r2SCAN": {"vacuum_step_hafnia_less_silica_eV": 0.625, "slab_gap_eV": 3.635, "highest_filled_state_shares": {"O": 0.95, "Si": 0.0, "Hf": 0.04, "Mg": 0.0, "Ca": 0.01}, "lowest_empty_state_shares": {"O": 0.7, "Si": 0.15, "Hf": 0.0, "Mg": 0.02, "Ca": 0.12}, "threshold_shift_V": -2.947, "largest_force_left_eV_per_angstrom": 0.117, "dopants": {"Ca": {"effective_coordination_number": 4.55, "oxygen_bond_angstrom": 2.328, "share_of_its_oxygens_on_Si": 0.57, "share_of_its_oxygens_on_Hf": 0.48}, "Mg": {"effective_coordination_number": 4.47, "oxygen_bond_angstrom": 2.065, "share_of_its_oxygens_on_Si": 0.44, "share_of_its_oxygens_on_Hf": 0.59}}, "Si_O_Si_bridges": 40, "oxygens_on_one_Si": 16, "O_O_bonds": 0}, "structure_from_the_learned_potentials": {"cell_angstrom": [10.5, 10.5, 29.0], "elements": "O O O O O Si Si O Si Si Si Si O O O O O O Si O O O Si O Si Si O Si Si O O O O O O Si O O O O Si O O O O Si Si Si O O O Si Si Si O O O O O O O Si O O O Si O O Si Si O O Hf Hf O Hf Hf O Hf O O O O O Hf O O O O Hf O O Hf Hf Hf Hf Hf O Hf O O Hf Hf O O O O O O O O Hf O O Hf O Hf O O O O O Hf O O Hf O O O O O Hf O O O O Hf O Hf O O O Hf O Mg O Ca O Ca O O Ca Mg Ca Mg Mg O O O O O Ca O Mg O Ca O Mg", "tags": "111000101010110100111100010011000101110011101011010100111101110001110000212121122211121111122121111122212111222222222221211111122122211121121222111111111111111111111111", "positions_angstrom": [[8.501, 10.494, 10.364], [1.884, 8.187, 10.346], [0.051, 9.097, 11.944], [3.056, 2.138, 5.172], [9.836, 2.84, 7.465], [6.588, 8.017, 8.422], [5.513, 8.014, 11.222], [6.633, 6.939, 7.218], [3.089, 8.279, 9.31], [5.746, 5.693, 6.73], [6.117, 2.923, 11.285], [9.728, 3.36, 5.91], [10.202, 8.778, 9.326], [3.972, 8.682, 15.115], [7.892, 8.933, 8.267], [7.228, 5.802, 14.462], [4.562, 0.267, 6.339], [6.863, 2.815, 7.405], [6.834, 9.726, 13.352], [1.978, 6.732, 13.726], [4.034, 5.832, 15.069], [6.438, 7.467, 9.956], [1.737, 2.535, 6.006], [1.404, 1.349, 7.082], [3.181, 6.99, 6.585], [10.379, 5.316, 9.906], [0.522, 5.616, 8.414], [4.098, 9.515, 7.206], [0.297, 8.166, 10.703], [4.884, 2.453, 12.188], [2.936, 9.624, 8.358], [5.341, 8.984, 8.095], [10.031, 4.957, 6.036], [3.552, 4.481, 13.078], [1.696, 6.51, 6.184], [2.691, 5.377, 14.232], [3.284, 2.096, 14.302], [2.266, 2.475, 11.88], [3.284, 7.019, 8.22], [5.412, 4.876, 8.091], [8.106, 6.93, 13.718], [0.787, 1.583, 9.48], [4.225, 8.566, 10.41], [1.871, 3.975, 6.774], [6.624, 4.43, 11.67], [6.883, 3.196, 5.81], [6.225, 1.45, 15.487], [8.209, 5.014, 11.68], [3.531, 8.483, 6.083], [6.511, 2.831, 14.795], [0.426, 2.668, 5.05], [3.466, 2.837, 12.907], [5.512, 3.273, 8.205], [0.095, 1.511, 8.037], [10.423, 6.631, 10.825], [6.121, 9.361, 11.943], [0.844, 4.239, 10.556], [4.84, 1.084, 16.342], [6.562, 4.777, 5.681], [7.392, 1.982, 11.418], [10.027, 1.509, 12.064], [9.002, 9.786, 9.017], [9.449, 0.382, 7.94], [4.343, 6.039, 6.005], [8.344, 2.953, 5.202], [8.597, 0.919, 11.689], [5.422, 2.877, 9.762], [9.569, 7.23, 14.293], [0.892, 5.282, 6.876], [4.426, 1.811, 5.963], [4.299, 2.592, 7.386], [5.72, 2.302, 5.115], [7.428, 1.807, 23.52], [3.851, 2.911, 19.732], [2.175, 0.663, 23.939], [9.373, 5.488, 18.472], [3.927, 1.813, 23.52], [5.575, 4.218, 20.327], [9.219, 0.58, 17.324], [2.172, 5.917, 23.947], [0.424, 3.066, 21.941], [9.175, 8.356, 23.889], [1.487, 4.476, 14.834], [8.352, 7.166, 18.687], [7.584, 3.074, 19.792], [5.68, 0.663, 23.943], [3.923, 0.944, 19.205], [2.007, 6.531, 16.746], [9.093, 9.412, 20.374], [2.181, 0.156, 18.415], [7.221, 1.117, 16.723], [0.422, 5.592, 22.133], [3.923, 7.067, 23.517], [4.117, 8.372, 19.842], [9.176, 9.724, 22.411], [5.583, 5.525, 18.678], [7.444, 8.487, 19.817], [5.714, 6.73, 17.046], [3.872, 7.337, 16.577], [5.825, 7.082, 19.941], [9.173, 5.915, 23.95], [0.424, 1.81, 23.52], [5.676, 9.728, 22.414], [9.018, 1.924, 19.089], [5.675, 5.919, 23.947], [5.665, 9.663, 20.229], [9.217, 9.558, 16.081], [2.262, 9.313, 20.125], [7.427, 0.342, 22.122], [5.674, 3.105, 23.894], [9.176, 3.101, 23.903], [2.174, 9.73, 22.411], [2.172, 8.358, 23.883], [0.424, 8.318, 21.93], [7.426, 7.064, 23.519], [0.424, 0.345, 22.125], [9.174, 4.474, 22.428], [7.434, 3.064, 21.941], [5.671, 8.359, 23.889], [9.146, 4.245, 12.738], [3.926, 8.319, 21.931], [7.16, 9.52, 18.111], [1.977, 5.526, 18.632], [0.495, 6.691, 19.208], [9.89, 1.997, 16.16], [5.634, 0.344, 18.175], [0.272, 10.121, 18.384], [7.43, 8.314, 21.933], [3.924, 5.591, 22.134], [2.298, 4.304, 20.297], [3.928, 0.345, 22.127], [5.675, 4.479, 22.425], [2.177, 3.104, 23.895], [9.228, 4.344, 20.278], [9.377, 5.658, 16.5], [8.798, 4.879, 10.131], [0.423, 7.066, 23.517], [3.644, 6.748, 18.758], [3.438, 0.16, 14.981], [9.174, 0.658, 23.941], [7.393, 4.544, 18.357], [7.427, 5.591, 22.133], [2.172, 4.477, 22.424], [3.927, 3.067, 21.938], [3.269, 8.109, 13.295], [0.545, 4.237, 18.106], [1.437, 0.336, 11.456], [2.502, 9.973, 13.325], [1.428, 2.789, 16.445], [1.824, 2.057, 18.9], [8.208, 0.027, 13.017], [7.874, 7.786, 16.525], [0.297, 8.598, 19.841], [8.443, 3.89, 15.236], [0.442, 6.228, 15.385], [0.289, 3.292, 12.168], [6.047, 1.998, 19.163], [4.012, 9.222, 17.918], [5.957, 0.199, 14.327], [3.953, 4.227, 18.201], [7.999, 6.586, 12.118], [2.399, 3.078, 9.628], [4.94, 7.087, 12.411], [5.448, 5.535, 13.65], [2.114, 0.44, 16.376], [10.201, 9.483, 14.145], [7.265, 8.346, 14.076], [0.279, 2.945, 19.797]]}, "structure_after_r2SCAN": {"cell_angstrom": [10.5, 10.5, 29.0], "elements": "O O O O O Si Si O Si Si Si Si O O O O O O Si O O O Si O Si Si O Si Si O O O O O O Si O O O O Si O O O O Si Si Si O O O Si Si Si O O O O O O O Si O O O Si O O Si Si O O Hf Hf O Hf Hf O Hf O O O O O Hf O O O O Hf O O Hf Hf Hf Hf Hf O Hf O O Hf Hf O O O O O O O O Hf O O Hf O Hf O O O O O Hf O O Hf O O O O O Hf O O O O Hf O Hf O O O Hf O Mg O Ca O Ca O O Ca Mg Ca Mg Mg O O O O O Ca O Mg O Ca O Mg", "tags": "111000101010110100111100010011000101110011101011010100111101110001110000212121122211121111122121111122212111222222222221211111122122211121121222111111111111111111111111", "positions_angstrom": [[8.622, 10.411, 10.372], [1.881, 8.101, 10.331], [-0.003, 9.038, 11.848], [3.056, 2.138, 5.172], [9.836, 2.84, 7.465], [6.588, 8.017, 8.422], [5.53, 7.903, 11.164], [6.633, 6.939, 7.218], [3.085, 8.267, 9.307], [5.746, 5.693, 6.73], [6.174, 2.764, 11.236], [9.728, 3.36, 5.91], [10.26, 8.723, 9.215], [3.957, 8.409, 14.85], [7.892, 8.933, 8.267], [7.265, 5.679, 14.32], [4.562, 0.267, 6.339], [6.863, 2.815, 7.405], [6.872, 9.61, 13.248], [2.013, 6.465, 13.399], [4.012, 5.532, 14.821], [6.424, 7.371, 9.89], [1.737, 2.535, 6.006], [1.404, 1.349, 7.082], [3.181, 6.99, 6.585], [10.392, 5.23, 9.908], [0.522, 5.616, 8.414], [4.098, 9.515, 7.206], [0.276, 8.098, 10.627], [4.992, 2.136, 12.1], [2.936, 9.624, 8.358], [5.341, 8.984, 8.095], [10.031, 4.957, 6.036], [3.668, 4.231, 12.812], [1.696, 6.51, 6.184], [2.717, 5.113, 13.901], [3.297, 1.861, 14.138], [2.368, 2.278, 11.707], [3.284, 7.019, 8.22], [5.412, 4.876, 8.091], [8.136, 6.797, 13.551], [0.768, 1.58, 9.472], [4.224, 8.51, 10.405], [1.871, 3.975, 6.774], [6.626, 4.28, 11.655], [6.883, 3.196, 5.81], [6.127, 1.314, 15.324], [8.219, 4.855, 11.618], [3.531, 8.483, 6.083], [6.343, 2.712, 14.632], [0.426, 2.668, 5.05], [3.56, 2.583, 12.748], [5.512, 3.273, 8.205], [0.095, 1.511, 8.037], [10.351, 6.584, 10.76], [6.173, 9.246, 11.833], [0.902, 4.224, 10.607], [4.766, 0.885, 16.178], [6.562, 4.777, 5.681], [7.512, 1.918, 11.289], [10.108, 1.466, 12.096], [9.049, 9.747, 8.99], [9.449, 0.382, 7.94], [4.343, 6.039, 6.005], [8.344, 2.953, 5.202], [8.694, 0.863, 11.681], [5.449, 2.822, 9.735], [9.616, 7.093, 14.07], [0.892, 5.282, 6.876], [4.426, 1.811, 5.963], [4.299, 2.592, 7.386], [5.72, 2.302, 5.115], [7.445, 1.511, 23.209], [3.894, 2.635, 19.44], [2.192, 0.367, 23.629], [9.398, 5.218, 18.182], [3.944, 1.518, 23.209], [5.601, 3.964, 20.011], [9.159, 0.291, 17.112], [2.189, 5.621, 23.637], [0.441, 2.771, 21.63], [9.192, 8.06, 23.578], [1.447, 4.148, 14.302], [8.328, 6.868, 18.404], [7.586, 2.805, 19.496], [5.696, 0.367, 23.632], [3.892, 0.661, 18.97], [1.994, 6.181, 16.397], [9.113, 9.116, 20.06], [2.158, -0.131, 18.122], [7.182, 0.964, 16.493], [0.439, 5.296, 21.822], [3.939, 6.771, 23.206], [4.116, 8.076, 19.543], [9.192, 9.428, 22.1], [5.603, 5.243, 18.356], [7.458, 8.219, 19.523], [5.701, 6.472, 16.741], [3.855, 7.054, 16.301], [5.82, 6.81, 19.608], [9.189, 5.619, 23.639], [0.441, 1.514, 23.21], [5.693, 9.432, 22.104], [9.0, 1.621, 18.846], [5.691, 5.623, 23.636], [5.667, 9.378, 19.91], [9.173, 9.301, 15.854], [2.265, 9.019, 19.816], [7.444, 0.046, 21.811], [5.691, 2.809, 23.584], [9.192, 2.806, 23.592], [2.191, 9.434, 22.1], [2.188, 8.062, 23.572], [0.441, 8.022, 21.62], [7.442, 6.768, 23.209], [0.441, 0.049, 21.814], [9.191, 4.178, 22.117], [7.451, 2.768, 21.63], [5.688, 8.063, 23.578], [9.156, 4.136, 12.696], [3.942, 8.023, 21.62], [7.234, 9.334, 17.848], [1.988, 5.203, 18.312], [0.516, 6.388, 18.892], [9.857, 1.697, 15.918], [5.617, 0.073, 17.959], [0.265, 9.825, 18.101], [7.446, 8.018, 21.622], [3.941, 5.295, 21.823], [2.307, 3.994, 19.974], [3.945, 0.049, 21.816], [5.692, 4.183, 22.114], [2.193, 2.808, 23.584], [9.232, 4.064, 19.956], [9.397, 5.399, 16.212], [8.83, 4.715, 10.077], [0.44, 6.77, 23.206], [3.62, 6.472, 18.438], [3.465, -0.112, 14.757], [9.19, 0.362, 23.63], [7.407, 4.234, 17.998], [7.444, 5.295, 21.823], [2.189, 4.181, 22.113], [3.943, 2.771, 21.627], [3.242, 7.899, 13.026], [0.54, 3.944, 17.779], [1.42, 0.252, 11.351], [2.489, 9.767, 13.114], [1.392, 2.474, 16.144], [1.792, 1.772, 18.508], [8.214, -0.021, 12.975], [7.868, 7.519, 16.277], [0.32, 8.299, 19.549], [8.335, 3.648, 15.154], [0.422, 5.946, 15.061], [0.426, 3.283, 12.33], [6.005, 1.739, 18.932], [4.03, 8.952, 17.626], [5.902, 0.037, 14.176], [3.984, 3.952, 17.896], [7.979, 6.442, 11.964], [2.4, 3.044, 9.616], [4.966, 6.912, 12.283], [5.513, 5.3, 13.484], [2.056, 0.084, 16.062], [10.359, 9.351, 14.083], [7.293, 8.205, 13.915], [0.293, 2.653, 19.5]]}, "run_times": ["melt and quench of 2 cells with the learned potential PET-MAD, 64 runs (168 atoms): 3,122 to 6,261 s each on 4 vCPUs (AMD EPYC, Intel Xeon).", "r²SCAN relaxation, 127 runs (168 atoms): 114 to 1,164 s each on 16 vCPUs (AMD EPYC, Intel Xeon).", "HSE06 single point, 4 runs (168 atoms): 612 to 856 s each on 16 vCPUs (AMD EPYC, Intel Xeon)."]}